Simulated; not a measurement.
{"formula": "La2Ni4AuGe3", "space_group": "P-4m2", "property": "plasma frequency and Fermi velocity", "method": {"name": "r²SCAN", "program": "The DFT code and BoltzTraP2 26.3.1", "known_error": "In our tests on 28 metals, its plasma frequencies missed the measured ones by 13% in the median and were mostly too high, most of all in the magnets Fe and FeSn, at 1.7 and 2.6 times the measured."}, "notes": ["BoltzTraP2 interpolated the bands from 288 irreducible k-points. The sums over the Fermi surface are at 300 K, without spin–orbit coupling. The plasma frequency is Drude's, unscreened. All electrons are taken to have one mean free path λ, which isn't calculated. Correlations that make electrons heavier are left out."], "values": {"plasma_frequency_eV": 3.93, "rms_fermi_velocity_1e5_m_per_s": 3.71, "resistivity_times_mean_free_path_1e-16_ohm_m2": 12.8, "lowest_plasma_frequency_eV": 2.61, "highest_plasma_frequency_eV": 4.45, "resistivity_times_mean_free_path_along_best_axis_1e-16_ohm_m2": 10.2, "resistivity_times_mean_free_path_along_worst_axis_1e-16_ohm_m2": 26.4}, "structure": {"cell": {"a": 4.249, "c": 9.689}, "sites": [["La", "2g", 0, 0.5, 0.2467], ["Ni", "1a", 0, 0, 0], ["Ni", "1b", 0.5, 0.5, 0], ["Ni", "2g", 0, 0.5, 0.6379], ["Au", "1c", 0.5, 0.5, 0.5], ["Ge", "1d", 0, 0, 0.5], ["Ge", "2g", 0, 0.5, 0.8815]], "relaxed_in": "r²SCAN", "starting_structure": "a calculated one from the Alexandria database"}, "ground_state": {"method": "r²SCAN", "program": "dft", "energy_above_hull_meV_per_atom": 48, "magnetic_order": "none"}, "notes_on_the_results": {"notes": ["The plasma frequency is 4.45 eV in the ab plane and 2.61 along c, with a root mean square of 3.93. On their own k-mesh, these sums have 0.75 states per eV and atom at the Fermi level.", "The resistivity times λ is 10.2 × 10⁻¹⁶ Ω m² in the ab plane and 26.4 along c, with a harmonic mean of 12.8."]}, "run_times": {"this_property": ["r²SCAN single point with band energies (10 atoms, 256 k-points, bands at 56 k-points): 33 s on 4 vCPUs (Intel Xeon).", "r²SCAN single point with band energies, 4 runs (10 atoms, 256 k-points): from 13 s (bands at 126 k-points) to 29 s (bands at 320 k-points) on 16 vCPUs (AMD EPYC), summing to 82 s.", "BoltzTraP2, band interpolation and Boltzmann transport, 3 runs (10 atoms, 7 bands): from 3 s (56 irreducible k-points) to 5 s (288 irreducible k-points) on 4 vCPUs (Intel Xeon), summing to 12 s.", "Together these used 25 vCPU-minutes."]}}